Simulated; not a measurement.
{"formula": "CoRh2Al4", "space_group": "P4/mmm", "property": "magnetocrystalline anisotropy and orbital moments", "method": {"name": "r²SCAN with spin–orbit coupling, in the projected form, by second variation, summed by tetrahedra", "program": "dft", "known_error": "On 20 ferromagnetic metals in our tests, given their measured structures and orders, it had the measured easy direction for 16 and the anisotropy constant within a factor of two for 10, but another order can reverse its sign. r²SCAN has no unique form for spins that can tilt. On 60 random magnets with small cells, in the DFT code but with smearing, older PAW data and coarser k-meshes, the spin–orbit part in its multicollinear form, which we trust less, differed from the projected form's by a median of 21%, and had the other sign for 6. In the projected form, second variation came within 10% of self-consistent runs for 56 of the 58 of those that had both."}, "notes": ["In the calculated order, spins are opposed in all of the Co–Co pairs at 4.15 Å and in none at 5.76 Å. The real crystal's pattern can be another.", "The anisotropy is for 0 K, and includes the dipolar energy. We haven't tested the orbital moments against measurements.", "An element's sites are numbered as they come in the structure.", "The remaining notes are on the crystal's structure and ground state.", "r²SCAN puts the magnetic metals Cr, Fe and Co too low in energy beside many of their compounds, so one that has been made can seem unstable, most of all where that element is among its competing phases.", "r²SCAN can give a metal moments that are too large, or that the real one lacks, and can choose the wrong order."], "values": {"anisotropy_constant_MJ_per_m3": 0.028, "anisotropy_energy_meV_per_magnetic_atom": 0.018, "easy_axis": "c", "direction_is_clear_of_the_k_point_error": true, "orbital_moments_μB": {"spins along c": {"Co": 0.035, "Rh1": 0.003}, "spins along a": {"Co": 0.033, "Rh1": 0.007}}}, "structure": {"cell": {"a": 4.152, "c": 5.759}, "sites": [["Co", "1a", 0, 0, 0], ["Rh", "1b", 0, 0, 0.5], ["Rh", "1c", 0.5, 0.5, 0], ["Al", "4i", 0, 0.5, 0.2517]], "relaxed_in": "r²SCAN", "starting_structure": "a calculated one from the Alexandria database"}, "ground_state": {"method": "r²SCAN", "program": "dft", "energy_above_hull_meV_per_atom": 60, "magnetic_order": "antiferromagnetic"}, "notes_on_the_results": {"notes": ["Spin–orbit coupling is added to the collinear state by second variation. In r²SCAN the spin moments within atomic spheres are Co ±1.03, Rh1 ±0.05 μB.", "The easy axis is c. Spins at right angles to it, along a, cost 0.0175 meV per magnetic atom more, so K = 0.0283 MJ/m³, to within about 0.0141 from the k-points and how they are summed.", "In meV per magnetic atom, the energy along a less that along c is made of +0.0130 from spin–orbit coupling in second variation with smearing, +0.0039 from removing the smearing and +0.0007 from the dipolar fields between the atoms (without a sample's shape). Half the change in each element's spin–orbit energy is Co +0.0204, Rh −0.0069, Al +0.0020. That splits what two elements cause together equally between them, and would add up to the first part if second order were exact.", "Orbital moments are means over a site's atoms, projected on orthogonalised (Löwdin) atomic orbitals, in second variation, and positive where parallel to the atom's spin.", "The dipolar part is summed over the spin density of the run without spin–orbit coupling. It leaves out each atom's field on itself, taking an atom to be all the points that lie nearest to it. With touching spheres as the atoms, it would be +0.0009 meV per magnetic atom, in place of +0.0007.", "In its projected form, r²SCAN sees the spin density only along the direction that is being tested, so a tilt of the spins away from that direction has no exchange field.", "The finest k-mesh has 2,000 points. The directions' energies are summed on it by tetrahedra, which have no smearing but converge more slowly with the k-mesh. The density, the spin and orbital moments and the elements' shares have a Gaussian smearing of 0.1 eV. The PAW data and the cutoff, of 561 eV, are the defaults of the DFT code."]}, "run_times": {"this_property": ["r²SCAN single point (14 atoms, 250 k-points, spin-polarised): 20 s on 4 vCPUs (Intel Xeon).", "NumPy and SciPy, dipolar sum over the spin density: 7 s on 4 vCPUs (Intel Xeon).", "r²SCAN single point with force-theorem magnetic anisotropy, continued from the converged state (14 atoms, 250 k-points, 2,000-point k-mesh for the non-self-consistent bands, spin-polarised): 3.0 min on 4 vCPUs (Intel Xeon).", "Together these used 14 vCPU-minutes."]}}